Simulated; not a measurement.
{"formula": "TlCoVS3", "space_group": "P2_1/m", "property": "orbital make-up of the electronic states", "method": {"name": "r²SCAN, with Löwdin's projections of the states", "program": "our DFT code", "known_error": "In our tests on 61 crystals, our DFT code and VASP agreed within 0.05 eV on a centre and 1 point on a share nine times in ten, but another choice of orbitals often changes a share by 10 to 60% of itself, and typically moves a centre by 0.1 eV, or by 0.3 for an early metal's d and 0.7 for a metal's p."}, "notes": ["Our DFT code projects the states on free atoms' orbitals, made orthogonal by Löwdin's method, and our own script averages over energy, so counts and shares are approximate.", "A shell's centre is the mean energy of the middle 80% of its filled states, over all its element's atoms, and its marks are the means around their 10% and 90% points. Its count includes its share of the bonds, so a formally empty shell has one too.", "Energies are from the valence-band top, and states are counted down to −12 eV, or −17 for Tl 6s, Tl 6p, V 3d and S 3p. A shell may have gaps between its marks, so its centre is a mean and needn't be a level. Weight in a distant band can pull a mark far out, and the centre too.", "The shares of the highest filled and the lowest empty state are means over any states that are degenerate with them. Those within 0.3 eV can differ, since a flatter band nearby can outweigh that state.", "The rest of the states lies in shells that aren't named, such as most elements' outer s, or in no orbital, as between the atoms. Most metals' empty p shells aren't projected on, so their neighbours' counts and shares take in part of that weight.", "These states are calculated without spin–orbit coupling, which would split Tl 6p.", "The remaining notes are on the crystal's structure and ground state.", "r²SCAN's large moments can open a gap in a chalcogenide or pnictide of Fe, Co or Ni that is really a metal, as FeSe is, though a real gap may also be over twice as wide.", "r²SCAN can choose the wrong magnetic order, or give one to a crystal that really has none."], "structure": {"cell": {"a": 7.859, "b": 3.568, "c": 9.551, "beta": 112.79}, "sites": [["Tl", "2e", 0.0208, 0.25, 0.2314], ["Co", "2e", 0.4501, 0.25, 0.8825], ["V", "2e", 0.541, 0.25, 0.3409], ["S", "2e", 0.2464, 0.25, 0.6482], ["S", "2e", 0.3526, 0.25, 0.0769], ["S", "2e", 0.6538, 0.25, 0.6191]], "relaxed_in": "r²SCAN", "starting_structure": "a calculated one from the Alexandria database"}, "values": {"filled_shells": {"Tl 6s": {"electrons_per_atom": 1.9, "centre_eV": -5.08, "lower_mark_eV": -6.9, "upper_mark_eV": -2.1}, "Tl 6p": {"electrons_per_atom": 0.9, "centre_eV": null, "lower_mark_eV": null, "upper_mark_eV": -1.4}, "Co 3d": {"electrons_per_atom": 7.6, "centre_eV": -2.85, "lower_mark_eV": -5.2, "upper_mark_eV": -0.9}, "V 3d": {"electrons_per_atom": 3.7, "centre_eV": -2.1, "lower_mark_eV": -5.8, "upper_mark_eV": -0.3}, "S 3p": {"electrons_per_atom": 4.7, "centre_eV": -3.63, "lower_mark_eV": -5.9, "upper_mark_eV": -1.3}}, "shares_within_0.3_eV_of_the_valence_band_top_percent": {"V 3d": 55, "S 3p": 24, "Co 3d": 14, "Tl 6p": 2, "Tl 6s": 1, "the rest": 3}, "shares_within_0.3_eV_of_the_conduction_band_bottom_percent": {"Co 3d": 43, "V 3d": 33, "S 3p": 16, "Tl 6p": 4, "the rest": 4}, "shares_of_the_highest_filled_state_percent": {"V 3d": 55, "S 3p": 30, "Co 3d": 9, "Tl 6p": 4, "Tl 6s": 2, "the rest": 2}, "shares_of_the_lowest_empty_state_percent": {"Co 3d": 43, "V 3d": 31, "S 3p": 13, "Tl 6p": 8, "Tl 6s": 1, "the rest": 5}}, "ground_state": {"method": "r²SCAN", "program": "our DFT code", "energy_above_hull_meV_per_atom": 28, "magnetic_order": "antiferromagnetic"}, "notes_on_the_results": {"notes": ["Part of Tl 6p lies far down, among the s bands, which pull its lower mark down to −13.5 eV, and can pull its centre too, which comes out at −5.51 eV, so neither is given as a value."]}, "run_times": {"this_property": ["Our DFT code, r²SCAN single point with density of states (24 atoms, 96 k-points, 448-point k-mesh for the density of states, spin-polarised): 3.5 min on 16 vCPUs (Intel Xeon)."]}}